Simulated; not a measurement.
{"material": "amorphous SiO₂/largely crystalline HfO₂ with an oxide layer of 50% V and 50% Y", "family": "dipole layers between amorphous silica and largely crystalline hafnia", "design": {"dopant": "V", "codopant": "Y", "share": 50}, "added_cations_1e14_per_cm2": {"V": 3.63, "Y": 3.63}, "method": "Learned potentials made this structure. NEP89 quenched the two films, and PET-MAD relaxed them, and then, with every mass set to 25 u, melted the middle of the stack at 5000 K, held it at 3200 K for 4.5 ps, cooled it to 1400 K in 9 ps and then to 100 K, and relaxed it. r²SCAN at 500 eV (PAW, Γ point, dipole correction) then relaxed it for up to 12 steps, towards 0.12 eV/Å. Atoms tagged 0 stayed where the potentials put them, and those tagged 2 moved as one body. The undoped stacks' and crystalline oxides' values were calculated beforehand in the DFT code, with the same PAW files. A threshold shift is the vacuum step of a blank, which is the same stack with a layer of HfO₂, less this stack's.", "check_against_measurements": "This method missed its check: for six elements, differences between mean shifts were 0.32 V off, where 0.25 was allowed and predicting no change gives 0.44. That supports a large change's direction, and not its size. The other quantities are unchecked. No measured shift was compared for V. Measured with Y alone, in other stacks: −0.14 V for 0.1 nm of its oxide, and −0.22 V for 0.7 nm (Zheng et al., IEEE Transactions on Electron Devices, 2022).", "limits": "There is no silicon channel, gate metal or fixed charge, and the layer was put at the interface by hand. The potentials have no explicit long-range electrostatics. PET-MAD's energies favour large dipoles more than r²SCAN's do, so it probably exaggerates differences between layers. The slab's free faces can set its gap. The melt's height is fixed by an assumed volume for each oxide, which the added thickness mostly repeats.", "note": "This is one small glass. Its step scatters from glass to glass by 0.6 to 1.2 V, depending on the layer, so only the mean of many is a prediction. A state's shares are as the DFT code divides it among the atoms, and another division would give other shares.", "zero_of_the_shifts": "The blank only adds HfO₂ to HfO₂, which should shift nothing, yet its vacuum step lies 0.26 ± 0.05 V from that of the stack with no layer, for an unknown cause. So the zero of these shifts is unsure by about that much, and those from the blank were mostly more negative than the measured ones. This layer's mean shift is negative from the blank and positive from the stack with no layer, so the calculation doesn't show which way it moves a threshold.", "threshold_shift_of_all_cells_V": {"mean": -0.261, "standard_error": 0.068, "cells": 127, "mean_from_the_stack_with_no_layer": 0.007}, "r2SCAN": {"vacuum_step_hafnia_less_silica_eV": -1.491, "slab_gap_eV": 1.888, "highest_filled_state_shares": {"O": 0.95, "Si": 0.0, "Hf": 0.05, "V": 0.0, "Y": 0.0}, "lowest_empty_state_shares": {"O": 0.25, "Si": 0.0, "Hf": 0.01, "V": 0.73, "Y": 0.0}, "threshold_shift_V": -0.453, "largest_force_left_eV_per_angstrom": 0.073, "dopants": {"V": {"effective_coordination_number": 3.87, "oxygen_bond_angstrom": 1.732, "share_of_its_oxygens_on_Si": 0.06, "share_of_its_oxygens_on_Hf": 0.53}, "Y": {"effective_coordination_number": 5.03, "oxygen_bond_angstrom": 2.272, "share_of_its_oxygens_on_Si": 0.32, "share_of_its_oxygens_on_Hf": 0.32}}, "Si_O_Si_bridges": 47, "oxygens_on_one_Si": 3, "O_O_bonds": 0}, "structure_from_the_learned_potentials": {"cell_angstrom": [10.5, 10.5, 30.0], "elements": "O O O O O Si Si O Si Si Si Si O O O O O O Si O O O Si O Si Si O Si Si O O O O O O Si O O O O Si O O O O Si Si Si O O O Si Si Si O O O O O O O Si O O O Si O O Si Si O O Hf Hf O Hf Hf O Hf O O O O O Hf O O O O Hf O O Hf Hf Hf Hf Hf O Hf O O Hf Hf O O O O O O O O Hf O O Hf O Hf O O O O O Hf O O Hf O O O O O Hf O O O O Hf O Hf O O O Hf O O O O O O O O V O V O Y O V O V Y Y O O O Y O O", "tags": "111000101010110100111100010011000101110011101011010100111101110001110000212121122211121111122121111122212111222222222221211111122122211121121222111111111111111111111111", "positions_angstrom": [[7.832, 0.965, 10.149], [1.056, 7.98, 9.6], [9.288, 8.214, 13.003], [3.056, 2.138, 5.493], [9.836, 2.84, 7.786], [6.588, 8.017, 8.743], [9.326, 6.656, 12.481], [6.633, 6.939, 7.538], [2.653, 8.255, 9.473], [5.746, 5.693, 7.051], [6.035, 3.609, 11.408], [9.728, 3.36, 6.232], [8.924, 9.342, 10.775], [4.722, 1.039, 13.137], [7.892, 8.933, 8.588], [0.946, 10.05, 11.594], [4.562, 0.267, 6.66], [6.863, 2.815, 7.726], [6.493, 6.627, 11.712], [2.037, 1.762, 12.217], [7.862, 0.18, 12.719], [6.461, 7.392, 10.227], [1.737, 2.535, 6.327], [1.404, 1.349, 7.403], [3.181, 6.99, 6.906], [0.533, 6.508, 10.044], [0.522, 5.616, 8.735], [4.098, 9.515, 7.527], [8.202, 9.158, 12.232], [7.479, 3.219, 14.845], [2.936, 9.624, 8.679], [5.341, 8.984, 8.416], [10.031, 4.957, 6.357], [2.942, 2.018, 14.684], [1.696, 6.51, 6.505], [0.742, 1.167, 11.409], [3.143, 8.561, 11.009], [1.672, 7.751, 12.958], [3.284, 7.019, 8.541], [5.412, 4.876, 8.412], [2.114, 9.086, 12.18], [0.725, 1.59, 9.85], [6.377, 5.098, 11.0], [1.871, 3.975, 7.095], [3.617, 0.38, 19.686], [6.883, 3.196, 6.131], [1.552, 6.159, 12.673], [3.11, 1.163, 13.32], [3.531, 8.483, 6.404], [2.754, 5.31, 13.321], [0.426, 2.668, 5.371], [4.381, 5.172, 13.336], [5.512, 3.273, 8.526], [0.095, 1.511, 8.358], [9.655, 6.595, 10.865], [7.824, 6.139, 12.615], [1.63, 5.879, 11.077], [0.038, 5.817, 13.201], [6.562, 4.777, 6.002], [2.875, 9.982, 13.313], [9.787, 1.69, 11.921], [8.529, 10.162, 9.41], [9.449, 0.382, 8.261], [4.343, 6.039, 6.326], [8.344, 2.953, 5.524], [8.189, 1.422, 11.692], [5.458, 2.854, 10.088], [5.106, 6.49, 12.703], [0.892, 5.282, 7.197], [4.426, 1.811, 6.284], [4.299, 2.592, 7.707], [5.72, 2.302, 5.436], [7.413, 1.81, 24.199], [0.262, 3.18, 20.495], [2.16, 0.666, 24.618], [0.151, 8.065, 20.545], [3.912, 1.817, 24.199], [7.372, 0.181, 19.518], [7.454, 8.77, 20.376], [2.157, 5.92, 24.626], [0.41, 3.07, 22.62], [9.16, 8.36, 24.568], [6.306, 7.061, 19.908], [1.485, 1.265, 17.504], [3.59, 2.322, 20.62], [5.665, 0.666, 24.622], [1.932, 9.303, 20.846], [5.462, 1.98, 17.132], [1.654, 1.686, 20.406], [7.534, 1.826, 20.631], [5.628, 4.976, 17.255], [0.408, 5.595, 22.812], [3.908, 7.07, 24.196], [1.714, 0.16, 19.036], [9.161, 9.728, 23.09], [9.898, 5.523, 17.91], [7.509, 5.386, 20.414], [5.805, 4.637, 21.044], [6.217, 6.912, 17.873], [9.244, 4.487, 21.044], [9.158, 5.918, 24.629], [0.409, 1.813, 24.199], [5.662, 9.731, 23.093], [5.51, 2.054, 20.221], [5.66, 5.922, 24.626], [9.093, 9.869, 16.391], [5.616, 7.796, 16.148], [2.141, 4.249, 20.991], [7.413, 0.345, 22.801], [5.66, 3.108, 24.573], [9.161, 3.105, 24.582], [2.159, 9.734, 23.09], [2.157, 8.361, 24.562], [0.409, 8.321, 22.609], [7.411, 7.067, 24.198], [0.409, 0.348, 22.804], [9.16, 4.477, 23.107], [7.42, 3.068, 22.62], [5.656, 8.362, 24.568], [3.186, 6.914, 20.379], [3.911, 8.322, 22.61], [3.73, 3.649, 19.097], [2.517, 5.442, 19.345], [9.246, 9.51, 21.048], [8.856, 7.106, 20.51], [5.653, 3.336, 18.491], [3.169, 7.087, 15.801], [7.415, 8.317, 22.612], [3.909, 5.594, 22.813], [2.692, 8.914, 18.186], [3.914, 0.348, 22.806], [5.66, 4.482, 23.104], [2.162, 3.108, 24.574], [0.651, 4.107, 18.736], [9.459, 1.754, 20.428], [5.145, 8.827, 18.349], [0.408, 7.069, 24.196], [0.751, 6.574, 19.192], [3.915, 8.773, 20.198], [9.159, 0.661, 24.62], [4.017, 6.48, 18.028], [7.412, 5.594, 22.812], [2.157, 4.481, 23.102], [3.912, 3.07, 22.617], [0.041, 9.269, 18.764], [3.823, 9.726, 15.892], [7.801, 8.465, 18.164], [7.48, 3.44, 19.398], [6.738, 8.412, 12.426], [5.639, 9.446, 21.057], [7.974, 5.735, 18.334], [9.426, 8.73, 17.478], [6.306, 0.252, 15.202], [3.869, 8.497, 16.952], [4.703, 4.867, 14.906], [6.842, 0.129, 17.301], [10.057, 2.005, 15.055], [3.883, 5.637, 16.385], [9.951, 7.246, 16.798], [8.806, 2.837, 15.821], [5.299, 9.422, 14.022], [1.361, 2.749, 16.098], [4.92, 3.778, 12.641], [8.221, 1.912, 17.091], [2.603, 4.637, 16.758], [5.488, 2.296, 14.88], [9.865, 4.22, 16.396], [7.252, 2.698, 12.006]]}, "structure_after_r2SCAN": {"cell_angstrom": [10.5, 10.5, 30.0], "elements": "O O O O O Si Si O Si Si Si Si O O O O O O Si O O O Si O Si Si O Si Si O O O O O O Si O O O O Si O O O O Si Si Si O O O Si Si Si O O O O O O O Si O O O Si O O Si Si O O Hf Hf O Hf Hf O Hf O O O O O Hf O O O O Hf O O Hf Hf Hf Hf Hf O Hf O O Hf Hf O O O O O O O O Hf O O Hf O Hf O O O O O Hf O O Hf O O O O O Hf O O O O Hf O Hf O O O Hf O O O O O O O O V O V O Y O V O V Y Y O O O Y O O", "tags": "111000101010110100111100010011000101110011101011010100111101110001110000212121122211121111122121111122212111222222222221211111122122211121121222111111111111111111111111", "positions_angstrom": [[7.863, 0.928, 10.166], [1.061, 7.985, 9.599], [9.401, 8.194, 12.98], [3.056, 2.138, 5.493], [9.836, 2.84, 7.786], [6.588, 8.017, 8.743], [9.399, 6.624, 12.493], [6.633, 6.939, 7.538], [2.658, 8.256, 9.472], [5.746, 5.693, 7.051], [6.129, 3.601, 11.372], [9.728, 3.36, 6.232], [9.04, 9.321, 10.732], [4.879, 1.068, 12.986], [7.892, 8.933, 8.588], [1.015, 10.06, 11.616], [4.562, 0.267, 6.66], [6.863, 2.815, 7.726], [6.597, 6.609, 11.68], [2.148, 1.778, 12.143], [7.982, 0.137, 12.701], [6.487, 7.361, 10.202], [1.737, 2.535, 6.327], [1.404, 1.349, 7.403], [3.181, 6.99, 6.906], [0.564, 6.506, 10.043], [0.522, 5.616, 8.735], [4.098, 9.515, 7.527], [8.334, 9.13, 12.189], [7.759, 3.309, 14.65], [2.936, 9.624, 8.679], [5.341, 8.984, 8.416], [10.031, 4.957, 6.357], [3.189, 2.14, 14.543], [1.696, 6.51, 6.505], [0.819, 1.174, 11.401], [3.182, 8.554, 10.992], [1.767, 7.778, 12.973], [3.284, 7.019, 8.541], [5.412, 4.876, 8.412], [2.203, 9.114, 12.189], [0.745, 1.579, 9.838], [6.559, 5.066, 10.97], [1.871, 3.975, 7.095], [3.89, 0.582, 19.47], [6.883, 3.196, 6.131], [1.633, 6.192, 12.664], [3.276, 1.21, 13.217], [3.531, 8.483, 6.404], [2.838, 5.327, 13.297], [0.426, 2.668, 5.371], [4.466, 5.209, 13.266], [5.512, 3.273, 8.526], [0.095, 1.511, 8.358], [9.689, 6.554, 10.873], [7.893, 6.126, 12.658], [1.689, 5.911, 11.067], [0.132, 5.817, 13.206], [6.562, 4.777, 6.002], [3.009, 10.036, 13.263], [9.856, 1.701, 11.908], [8.559, 10.143, 9.403], [9.449, 0.382, 8.261], [4.343, 6.039, 6.326], [8.344, 2.953, 5.524], [8.268, 1.399, 11.689], [5.496, 2.848, 10.082], [5.175, 6.5, 12.59], [0.892, 5.282, 7.197], [4.426, 1.811, 6.284], [4.299, 2.592, 7.707], [5.72, 2.302, 5.436], [7.691, 2.032, 23.958], [0.531, 3.391, 20.251], [2.438, 0.888, 24.377], [0.435, 8.268, 20.311], [4.19, 2.038, 23.958], [7.647, 0.414, 19.309], [7.739, 9.001, 20.142], [2.435, 6.142, 24.385], [0.688, 3.292, 22.379], [9.438, 8.581, 24.327], [6.606, 7.292, 19.642], [1.775, 1.472, 17.299], [3.873, 2.517, 20.391], [5.943, 0.888, 24.381], [2.203, 9.518, 20.628], [5.834, 2.218, 16.92], [1.93, 1.907, 20.182], [7.809, 2.074, 20.413], [5.907, 5.238, 17.087], [0.686, 5.817, 22.571], [4.186, 7.292, 23.955], [1.976, 0.376, 18.835], [9.439, 9.949, 22.848], [10.193, 5.731, 17.636], [7.797, 5.618, 20.163], [6.089, 4.867, 20.79], [6.537, 7.163, 17.612], [9.522, 4.7, 20.803], [9.436, 6.14, 24.388], [0.687, 2.034, 23.958], [5.94, 9.953, 22.852], [5.791, 2.282, 19.982], [5.938, 6.144, 24.384], [9.462, 10.063, 16.102], [5.871, 8.0, 15.888], [2.401, 4.478, 20.754], [7.691, 0.566, 22.56], [5.938, 3.33, 24.332], [9.439, 3.326, 24.34], [2.437, 9.955, 22.849], [2.435, 8.583, 24.321], [0.687, 8.543, 22.368], [7.689, 7.289, 23.957], [0.687, 0.57, 22.562], [9.438, 4.699, 22.866], [7.698, 3.289, 22.379], [5.934, 8.584, 24.327], [3.419, 7.127, 20.142], [4.189, 8.544, 22.369], [3.986, 3.838, 18.862], [2.772, 5.64, 19.103], [9.541, 9.73, 20.802], [9.136, 7.329, 20.299], [5.927, 3.582, 18.275], [3.438, 7.346, 15.57], [7.693, 8.538, 22.371], [4.187, 5.816, 22.572], [2.949, 9.11, 18.008], [4.192, 0.57, 22.565], [5.938, 4.704, 22.863], [2.44, 3.329, 24.332], [0.913, 4.291, 18.489], [9.725, 1.969, 20.169], [5.424, 9.034, 18.118], [0.686, 7.291, 23.954], [1.006, 6.766, 18.954], [4.187, 8.973, 19.989], [9.437, 0.883, 24.378], [4.292, 6.738, 17.822], [7.69, 5.816, 22.571], [2.435, 4.702, 22.861], [4.19, 3.292, 22.376], [0.325, 9.47, 18.523], [4.085, 9.975, 15.754], [8.121, 8.718, 17.896], [7.76, 3.668, 19.142], [6.872, 8.388, 12.359], [5.922, 9.656, 20.821], [8.295, 5.982, 18.086], [9.756, 8.932, 17.204], [6.556, 0.403, 15.047], [4.129, 8.725, 16.784], [4.865, 4.959, 14.823], [7.234, 0.398, 17.086], [10.414, 2.226, 14.793], [4.107, 5.911, 16.231], [10.268, 7.443, 16.526], [9.139, 3.009, 15.57], [5.534, 9.504, 13.943], [1.66, 2.982, 15.926], [5.006, 3.81, 12.587], [8.673, 2.087, 16.89], [2.781, 4.968, 16.654], [5.73, 2.403, 14.668], [10.139, 4.423, 16.132], [7.295, 2.65, 12.01]]}, "run_times": ["melt and quench of 2 cells with the learned potential PET-MAD, 64 runs (168 atoms): 2,280 to 5,525 s each on 4 vCPUs (AMD EPYC, Intel Xeon).", "r²SCAN relaxation, 128 runs (168 atoms): 89 to 735 s each on 16 vCPUs (AMD EPYC, Intel Xeon).", "HSE06 single point, 4 runs (168 atoms): 454 to 712 s each on 16 vCPUs (AMD EPYC)."]}